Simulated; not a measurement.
{"formula": "CsLiPb2Cl6", "space_group": "P1", "property": "effective masses", "method": {"name": "r²SCAN+rVV10 without spin–orbit coupling or phonons, as the bare bands' conductivity masses, averaged over each edge's carriers at 300 K", "program": "The DFT code and BoltzTraP2 26.3.1", "known_error": "Without spin–orbit coupling, masses in compounds of Tl, Pb, Bi, Po or At can be far off, and in our tests on two lead chalcogenides were about four times the measured ones or more."}, "notes": ["A carrier's mass is the harmonic mean over directions.", "The distance to the next band is the least at one k-point, among the states within 0.1 eV of the edge.", "Spin–orbit coupling on its heavy atoms can change the masses markedly.", "Coordinates of k are in the reciprocal axes of the conventional cell.", "The remaining notes are on the crystal's structure and ground state.", "Without spin–orbit coupling, the gap in r²SCAN+rVV10 of a halide of Tl or Pb is typically about 10% too narrow.", "With spin–orbit coupling a gap in r²SCAN+rVV10 is usually too narrow, so it needn't be nearer the real one than the gap without."], "caution": "The crystal's structure or ground state is in some doubt; see the notes after the results.", "values": {"electron_mass_mₑ": 0.99, "electron_masses_by_direction_mₑ": {"at 9° from [11−1]": 0.49, "at 12° from [1−11]": 1.3, "at 16° from [1−1−1]": 5.1}, "electron_density_of_states_mass_mₑ": 2.0, "effective_density_of_conduction_states_at_300_K_per_cm3": 7.3e+19, "conduction_bottom_at": "near k = (0.04, 0.39, 0.5)", "distance_to_the_next_conduction_band_eV": 0.4, "hole_mass_mₑ": 0.65, "hole_masses_by_direction_mₑ": {"at 6° from [1−11]": 0.38, "at 19° from [10−1]": 0.9, "at 23° from b": 1.2}, "hole_density_of_states_mass_mₑ": 0.71, "effective_density_of_valence_states_at_300_K_per_cm3": 1.5e+19, "valence_top_at": "Γ", "distance_to_the_next_valence_band_eV": 1.05}, "structure": {"cell": {"a": 7.3, "b": 7.206, "c": 7.613, "alpha": 66.35, "beta": 64.82, "gamma": 60.65}, "sites": [["Cs", "1a", 0, 0, 0], ["Li", "1a", 0.4723, 0.6359, 0.3465], ["Pb", "1a", 0.1898, 0.2618, 0.3012], ["Pb", "1a", 0.7173, 0.743, 0.7538], ["Cl", "1a", 0.0837, 0.8686, 0.4722], ["Cl", "1a", 0.4082, 0.1292, 0.5894], ["Cl", "1a", 0.471, 0.5033, 0.1008], ["Cl", "1a", 0.5318, 0.9566, 0.0836], ["Cl", "1a", 0.7317, 0.4908, 0.534], ["Cl", "1a", 1.0426, 0.4798, 0.9607]], "relaxed_in": "r²SCAN+rVV10", "starting_structure": "a calculated one from the Alexandria database"}, "ground_state": {"method": "r²SCAN+rVV10", "program": "dft", "energy_above_hull_meV_per_atom": 88, "magnetic_order": "none"}, "notes_on_the_results": {"notes": ["The remaining notes are on the crystal's structure and ground state.", "The crystal's relaxation moved far from the starting structure."]}, "run_times": {"this_property": ["r²SCAN+rVV10 single point with band energies, 5 runs (10 atoms, 48 k-points): from 15 s (bands at 92 k-points) to 27 s (bands at 296 k-points) on 16 vCPUs (Intel Xeon), summing to 1.8 min.", "r²SCAN+rVV10 single point with band energies (10 atoms, 48 k-points, bands at 1 k-point): 21 s on 4 vCPUs (Intel Xeon).", "BoltzTraP2, band interpolation and Boltzmann transport (10 atoms, 3 bands, 602 irreducible k-points): 7 s on 4 vCPUs (AMD EPYC).", "Together these used 31 vCPU-minutes."]}}